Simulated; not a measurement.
{"formula": "Ta3Cr", "space_group": "P4/mmm", "property": "electric field gradients and quadrupole couplings", "method": {"name": "r²SCAN", "program": "dft", "known_error": "In our tests on 74 crystals, none a known magnet or with a U, 83 quadrupole couplings lay typically 10% from the measured ones, but small ones can be far off, and in four salts with nearly degenerate d orbitals Fe's Mössbauer splittings were mostly 1.6 to 3 times too large."}, "notes": ["The gradients are for atoms at rest. Vzz is the tensor's principal value of largest size. A coupling is the size of eQVzz/h, for the isotope's tabulated quadrupole moment Q (Stone, IAEA, INDC(NDS)-0833, 2021). A site's number counts its element's sites in the structure's order.", "Spin–orbit coupling is left out, which can move the gradients at and beside Ta. In our tests it moved some heavy elements' by next to nothing, and Bi's in Bi₂Se₃ by over half.", "The gradients are those of the magnetic state, whose order, uneven filling of the orbitals or slight distortion can give a site a gradient or an asymmetry that the structure's symmetry forbids. Where it makes a site's atoms differ, the largest is given. An NQR line leaves out the hyperfine field of that order, which would split it.", "The remaining notes are on the crystal's structure and ground state.", "r²SCAN puts the magnetic metals Cr, Fe and Co too low in energy beside many of their compounds, so one that has been made can seem unstable, most of all where that element is among its competing phases.", "r²SCAN can give a metal moments that are too large, or that the real one lacks, and can choose the wrong order."], "caution": "Some of these results are doubtful; see the notes after them.", "values": {"sites": {"Ta1": {"Vzz_1e21_V_per_m2": 2.11, "asymmetry": 0.0, "isotope": "181Ta", "quadrupole_coupling_size_MHz": 162, "highest_NQR_line_MHz": 34.6}, "Ta2": {"Vzz_1e21_V_per_m2": 4.21, "asymmetry": 0.0, "isotope": "181Ta", "quadrupole_coupling_size_MHz": 323, "highest_NQR_line_MHz": 69.2}, "Cr": {"Vzz_1e21_V_per_m2": -0.28, "asymmetry": 0.0, "Vzz_axis": "along c", "isotope": "53Cr", "quadrupole_coupling_size_MHz": 1.01, "highest_NQR_line_MHz": 0.504}}}, "structure": {"cell": {"a": 3.168, "c": 6.561}, "sites": [["Ta", "1a", 0, 0, 0], ["Ta", "2h", 0.5, 0.5, 0.2705], ["Cr", "1b", 0, 0, 0.5]], "relaxed_in": "r²SCAN", "starting_structure": "a calculated one from the Alexandria database"}, "ground_state": {"method": "r²SCAN", "program": "dft", "energy_above_hull_meV_per_atom": 81, "magnetic_order": "antiferromagnetic", "kind_of_order_is_decided_in_this_method": false}, "notes_on_the_results": {"notes": ["At Cr, a coarser mesh of k-points changes the gradient by 6%.", "By Löwdin's projections, Cr's d orbitals hold 5.25 electrons, and dxy + dx²−y² − (dxz + dyz)/2 − dz² is +0.01, with z along the axis of Vzz. These counts move charge from anions to cations, so they compare only between sites with like neighbours, and to about 0.03 electron. A positive imbalance makes Vzz more positive, but uneven p orbitals, which aren't counted, often outweigh it.", "At Ta1 and Ta2, a coarser mesh of k-points may change the gradient by up to a quarter, or by 0.04 × 10²¹ V/m² where it is small.", "The remaining notes are on the crystal's structure and ground state.", "The magnetic order is undecided, since the lowest states are too close to rank with confidence."]}, "run_times": {"this_property": ["r²SCAN single point with electric field gradients, 2 runs (8 atoms, spin-polarised): 40 s (1,452 k-points) and 75 s (3,240 k-points) on 16 vCPUs (AMD EPYC).", "r²SCAN single point (8 atoms, 676 k-points, spin-polarised): 1.9 min on 4 vCPUs (Intel Xeon).", "Together these used 38 vCPU-minutes."]}}